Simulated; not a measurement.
{"series": "Capture at the levels of Li_Al in wurtzite AlN", "what_changes": "the charge", "about": "These values are gathered from the members' own records, and the series may have further members that aren't given here. A pair of members is compared in the methods that have both. The methods disagree on it if two put it in opposite orders, each by more than any stated margin, and it's otherwise too close to tell if one is within that margin. Signs are counted likewise. A percentage is null where the mean size is within the margin. Agreement between methods doesn't show that they're right.", "quantities": [{"quantity": "the level above the valence band, in eV", "methods_and_checks": ["DFT, in supercells of 120 to 224 sites, with the screened hybrid HSE06, r²SCAN with 1/ε∞ of exact exchange (DD-r²SCAN), the middle-range hybrid HISS and plain r²SCAN. Each has its own band edges and its own curves, along the line between the two charges' minima. A small v is a vacancy. HSE06's levels passed their lab check, missing 55 measured ones, mostly in Si, Ge and GaN, by 0.13 eV on average (10% of the gap), while HISS's and r²SCAN's failed it. HSE06's differences within a host missed by 0.14 eV, nearly their own mean size, its only three in oxides were about 0.4 eV too shallow, and no gate oxide or silicon nitride was checked."], "members": [{"member": "(+1/0)", "note": "Its own record has further notes.", "HSE06": 0.53, "DD-r²SCAN": 1.04, "HISS": 0.96, "r²SCAN": 0.06}, {"member": "(0/-1)", "note": "Its own record has further notes.", "HSE06": 1.09, "DD-r²SCAN": 1.63, "HISS": 1.56, "r²SCAN": 0.65}, {"member": "(-1/-2)", "HSE06": 1.8, "DD-r²SCAN": 2.34, "HISS": 2.27, "r²SCAN": 1.34}], "agreement": {"margin": 0.03, "all methods": {"on_each_member's_sign": {"agree": 3, "disagree": 0}, "on_each_pair's_order": {"agree": 3, "disagree": 0}}, "DD-r²SCAN against HSE06": {"on_each_member's_sign": {"agree": 3, "disagree": 0}, "on_each_pair's_order": {"agree": 3, "disagree": 0}, "mean_difference": 0.53, "mean_absolute_difference_as_percent_of_the_mean_size": 46.5, "mean_absolute_difference_in_changes_between_members_as_percent_of_their_mean_size": 2.4}, "HISS against HSE06": {"on_each_member's_sign": {"agree": 3, "disagree": 0}, "on_each_pair's_order": {"agree": 3, "disagree": 0}, "mean_difference": 0.457, "mean_absolute_difference_as_percent_of_the_mean_size": 40.1, "mean_absolute_difference_in_changes_between_members_as_percent_of_their_mean_size": 3.1}, "r²SCAN against HSE06": {"on_each_member's_sign": {"agree": 3, "disagree": 0}, "on_each_pair's_order": {"agree": 3, "disagree": 0}, "mean_difference": -0.457, "mean_absolute_difference_as_percent_of_the_mean_size": 40.1, "mean_absolute_difference_in_changes_between_members_as_percent_of_their_mean_size": 2.4}}}, {"quantity": "the mean of the two charges' relaxation energies, in eV", "methods_and_checks": ["DFT, in supercells of 120 to 224 sites, with the screened hybrid HSE06, r²SCAN with 1/ε∞ of exact exchange (DD-r²SCAN), the middle-range hybrid HISS and plain r²SCAN. Each has its own band edges and its own curves, along the line between the two charges' minima. A small v is a vacancy. These missed their lab check: 20 in HSE06, mostly in GaN, were too large by 0.17 eV on average (53% of their mean), as an offset and not a factor, though changes within a host were good to 28%."], "members": [{"member": "(+1/0)", "note": "Its own record has further notes. r²SCAN's rests on an extended curve.", "HSE06": 0.68, "DD-r²SCAN": 0.84, "HISS": 0.96, "r²SCAN": 0.48}, {"member": "(0/-1)", "note": "Its own record has further notes.", "HSE06": 0.7, "DD-r²SCAN": 0.86, "HISS": 0.96, "r²SCAN": 0.48}, {"member": "(-1/-2)", "HSE06": 0.81, "DD-r²SCAN": 0.91, "HISS": 0.98, "r²SCAN": 0.62}], "agreement": {"margin": 0.03, "all methods": {"on_each_member's_sign": {"agree": 3, "disagree": 0}, "on_each_pair's_order": {"agree": 0, "disagree": 0, "too_close_to_tell": 3}}, "DD-r²SCAN against HSE06": {"on_each_member's_sign": {"agree": 3, "disagree": 0}, "on_each_pair's_order": {"disagree": 0}, "mean_difference": 0.14, "mean_absolute_difference_as_percent_of_the_mean_size": 19.2, "mean_absolute_difference_in_changes_between_members_as_percent_of_their_mean_size": 46.2}, "HISS against HSE06": {"on_each_member's_sign": {"agree": 3, "disagree": 0}, "on_each_pair's_order": {"agree": 0, "disagree": 0, "too_close_to_tell": 3}, "mean_difference": 0.237, "mean_absolute_difference_as_percent_of_the_mean_size": 32.4, "mean_absolute_difference_in_changes_between_members_as_percent_of_their_mean_size": 84.6}, "r²SCAN against HSE06": {"on_each_member's_sign": {"agree": 3, "disagree": 0}, "on_each_pair's_order": {"disagree": 0}, "mean_difference": -0.203, "mean_absolute_difference_as_percent_of_the_mean_size": 27.9, "mean_absolute_difference_in_changes_between_members_as_percent_of_their_mean_size": 23.1}}}, {"quantity": "the classical barrier to capturing a hole, in eV, where the level is in the gap and the curves give one under 2.5", "methods_and_checks": ["DFT, in supercells of 120 to 224 sites, with the screened hybrid HSE06, r²SCAN with 1/ε∞ of exact exchange (DD-r²SCAN), the middle-range hybrid HISS and plain r²SCAN. Each has its own band edges and its own curves, along the line between the two charges' minima. A small v is a vacancy. These missed their lab check: half of 16 in HSE06 were 0.12 to 2.3 eV where the measured activation energy is under 0.09, so a high one doesn't show that the real capture is slow."], "members": [{"member": "(+1/0)", "note": "Its own record has further notes. DD-r²SCAN's rests on an extended curve.", "HSE06": 0.01, "DD-r²SCAN": 0.01, "HISS": 0.0, "r²SCAN": 0.09}, {"member": "(0/-1)", "note": "Its own record has further notes. HSE06's, DD-r²SCAN's, HISS's and r²SCAN's rest on an extended curve.", "HSE06": 0.07, "r²SCAN": 0.02}, {"member": "(-1/-2)", "note": "HSE06's, DD-r²SCAN's and HISS's rest on an extended curve."}]}]}